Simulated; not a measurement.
{"formula": "Mg2TeS", "space_group": "P3m1", "property": "point defect", "of": {"defect": "Te vacancy"}, "method": {"name": "DD-RSH-CAM supercell at one k-point, with the atoms held where r²SCAN+rVV10 left them after a search in PBEsol, and corrected for its size", "program": "VASP 6.6.1, with our DFT code for the band gap and the permittivities, and pydefect 0.10.1 for the correction", "known_error": "Seven anion vacancies' levels were 0.2 eV from measured ones on average."}, "notes": ["Charges from +2 to 0 were calculated, in a supercell of 48 atoms whose images lie 11.0 Å apart. There, at one mean-value k-point, away from Γ, VASP relaxed seven defect structures with PBEsol, and then, with r²SCAN+rVV10, the best at each charge that the defect held. A relaxation stops, often at its first step in the second functional, once it is predicted to gain under 4 meV more in the first or 8 meV in the second, and that gain is counted. One that runs out of steps may have up to 50 meV left. The size correction (after Kumagai and Oba) uses a static permittivity of 7.0 to 7.7 by axis.", "Only the nearest neighbours are listed, so longer bonds may be left out.", "The remaining notes are on the crystal's structure and ground state.", "The gap in r²SCAN+rVV10 is typically 20 to 30% too narrow, by our tests.", "With spin–orbit coupling a gap in r²SCAN+rVV10 is usually too narrow, so it needn't be nearer the real one than the gap without."], "caution": "Some of these results are doubtful; see the notes after them.", "structure": {"cell": {"a": 4.275, "c": 6.96}, "sites": [["Mg", "1a", 0, 0, 0], ["Mg", "1b", "1/3", "2/3", 0.4371], ["Te", "1a", 0, 0, 0.5984], ["S", "1b", "1/3", "2/3", 0.0867]], "relaxed_in": "r²SCAN+rVV10", "starting_structure": "a calculated one from the Open Quantum Materials Database"}, "values": {"host_band_gap_eV": 3.09, "stable_charges": [2, 1, 0], "further_charges_may_be_stable": true, "transition_levels": [{"charges": "+2/+1", "above_valence_band_eV": 1.34, "below_conduction_band_eV": 1.75}, {"charges": "+1/0", "above_valence_band_eV": 1.38, "below_conduction_band_eV": 1.71}]}, "ground_state": {"method": "r²SCAN+rVV10", "program": "our DFT code", "energy_above_hull_meV_per_atom": 91, "magnetic_order": "none"}, "notes_on_the_results": {"notes": ["VASP then ran DD-RSH-CAM on three of the defect's structures and on the perfect cell, with the atoms held. Those are the states that were stable in r²SCAN or might become so, and the hybrid hasn't tested any other charge. The valence-band top is the perfect cell's highest level, moved by r²SCAN's step from its k-point to the true top, and the gap of 3.1 eV is DD-RSH-CAM's by our DFT code. These values leave out spin–orbit coupling, which narrows the ground state's gap by 0.27 eV. DD-RSH-CAM's share of exact exchange falls from 100% at short range to 22% at long range, which is the inverse of the crystal's electronic permittivity, and is half way between at 0.4 Å.", "As the Fermi level rises through the gap, the defect's charge goes from +2 to +1, then 0. (+2/+1) lies 1.34 eV above the valence-band top and 1.75 eV below the conduction-band bottom. (+1/0) lies 1.38 eV above the valence-band top and 1.71 eV below the conduction-band bottom. No negative state was found to be stable in the gap.", "Counting from the valence-band top, the study from r²SCAN+rVV10's energies, in HSE06's gap of 2.4 eV, has (+2/+1) at 0.73 eV; (+1/0) at 0.99 eV. That puts (+2/+1) 1.67 eV and (+1/0) 1.41 eV below HSE06's conduction-band bottom.", "At a charge of +2, one Mg atom nearby moves 1.0 Å away from the site, and then has 3 S at 2.49 Å and 1 Te at 3.12 Å. At a charge of +1, with one unpaired electron, its 4 nearest Mg (at first 2.71 to 2.80 Å away) move by up to 0.9 Å outwards and 0.2 Å inwards. At a charge of 0, its 4 nearest Mg (at first 2.71 to 2.80 Å away) move by up to 0.9 Å outwards and 0.5 Å inwards.", "No run was made at a negative charge, since the search stops where PBEsol shows no level of the defect's own for more electrons, so such a state isn't ruled out.", "The charge +1 is stable by only 0.02 eV, which is within this method's error, so it may not be stable at all.", "The remaining notes are on the crystal's structure and ground state.", "Another structure of this formula, one from Alexandria in space group I-42d, lies 35 meV per atom below the crystal."]}, "run_times": {"this_property": ["Our DFT code, r²SCAN DFPT permittivity and Born charges with their ground state (4 atoms, 196 k-points, further k-points of its own for the field's response): 29 s on 4 vCPUs (Intel Xeon).", "Our DFT code, RPA@r²SCAN dielectric matrix at one q-point with its ground state (4 atoms, 9 k-points, 989 empty bands, 150 eV screening cutoff): 12 s on 16 vCPUs (Intel Xeon).", "Our DFT code, DD-RSH-CAM single point (4 atoms, 108 k-points): 17 s on 16 vCPUs (Intel Xeon).", "Our DFT code, r²SCAN single point, 2 runs (4 atoms): 9 s (108 k-points) and 10 s (450 k-points) on 4 vCPUs (AMD EPYC).", "Our DFT code, r²SCAN single point with band energies, 2 runs (4 atoms, 108 k-points): 6 s (bands at 3 k-points) and 11 s (bands at 69 k-points) on 4 vCPUs (AMD EPYC).", "Our DFT code, HSE06 single point (4 atoms, 108 k-points): 23 s on 16 vCPUs (Intel Xeon).", "Our DFT code, r²SCAN single point with band energies (4 atoms, 240 k-points, bands at 4 k-points): 4 s on 4 vCPUs (Intel Xeon).", "Our DFT code, r²SCAN DFPT Γ-point phonons, permittivity and Born charges with their ground state (4 atoms, 196 k-points, further k-points of its own for the field's response): 49 s on 4 vCPUs (Intel Xeon).", "pydefect, finite-size charge corrections, 8 runs: 2 to 3 s each on 4 vCPUs, summing to 19 s.", "Its runs, timed or not, include those on the perfect crystal, and the semilocal search for the defect's structures."]}}